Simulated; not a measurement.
{"formula": "In2WO6", "space_group": "P2_12_12_1", "property": "refractive index and optical absorption", "method": {"name": "r²SCAN by independent particles, moved to HSE06's gap, without excitons, local fields, phonons or spin–orbit coupling", "program": "dft", "known_error": "In our tests on 54 crystals with direct gaps over 1.2 eV, it missed the refractive index measured below the gap by 3% on average, while Abbe numbers were about a quarter too high, and absorption near the edge was often only half the measured."}, "notes": ["If p, d or f levels of W form a band edge, spin–orbit coupling mixes them, which can brighten a weak or forbidden transition, though not one that parity forbids.", "The onsets share the error of HSE06's gap. In our tests on 35 oxides of early transition metals to which it gave over 4 eV, HSE06's gap was always wider than the measured one, mostly an edge of absorption, by 1.0 eV on average.", "The remaining notes are on the crystal's structure and ground state.", "In a wide-gap oxide of Ti, V, Nb, Ta, Mo or W, the gap in r²SCAN is typically 0 to 15% below the measured edge of absorption, by our tests."], "values": {"refractive_index_at_long_wavelengths": 2.17, "electronic_permittivity": 4.72, "refractive_index_at_589_nm": 2.25, "refractive_index_at_589_nm_by_polarisation": {"along a": 2.22, "along b": 2.26, "along c": 2.26}, "birefringence_at_long_wavelengths": 0.039, "birefringence_at_589_nm": 0.037, "abbe_number": 21, "onset_of_direct_absorption_at_1_per_μm_eV": 4.37, "onset_above_band_gap_eV": 0.16, "onset_of_direct_absorption_at_10_per_μm_eV": 4.6, "direct_absorption_at_589_nm_per_μm": 0, "efficiency_of_an_ideal_solar_cell_0.5_μm_thick_by_direct_absorption_percent": 0.0}, "structure": {"cell": {"a": 4.83, "b": 8.922, "c": 20.536}, "sites": [["In", "4a", -0.001, 0.1873, 0.2004], ["In", "4a", 0.002, 0.2103, 0.9334], ["In", "4a", 0.0058, 0.6435, 0.8286], ["In", "4a", 0.0035, 0.629, 0.0617], ["W", "4a", 0.0063, 0.9962, 0.8118], ["W", "4a", 0.0055, 0.9942, 0.0605], ["O", "4a", 0.21, 0.3326, 0.4061], ["O", "4a", 0.2177, 0.64, 0.3914], ["O", "4a", 0.2165, 0.347, 0.6447], ["O", "4a", 0.2283, 0.5225, 0.5135], ["O", "4a", 0.2235, 0.6545, 0.6528], ["O", "4a", 0.2231, 0.4893, 0.7645], ["O", "4a", 0.2269, 0.1388, 0.7652], ["O", "4a", 0.225, 0.0176, 0.1378], ["O", "4a", 0.2284, 0.8323, 0.7821], ["O", "4a", 0.2303, 0.0212, 0.8882], ["O", "4a", 0.2241, 0.1483, 0.0192], ["O", "4a", 0.229, 0.8424, 0.0244]], "relaxed_in": "r²SCAN", "starting_structure": "a calculated one from the Materials Project"}, "ground_state": {"method": "r²SCAN", "program": "dft", "energy_above_hull_meV_per_atom": 8, "magnetic_order": "none"}, "notes_on_the_results": {"notes": ["Every transition is moved up by 1.01 eV, which makes the least direct gap 4.21 eV, as in HSE06. That is also its band gap.", "The transition across r²SCAN's least direct gap, at Γ, is forbidden or nearly so: its Kane energy 2|p|²/m is under 0.01 eV. The first transition at that point whose mean Kane energy is 1 eV or more lies 0.52 eV higher.", "The polarisations' onsets lie close together: their spread, from where one reaches 1 per μm to where all do, is 0.04 eV.", "Up to 11 eV, the mean ε₂, smoothed by 0.1 eV, has a peak of 9.7 at 5.5 eV.", "The remaining notes are on the crystal's structure and ground state.", "The crystal lies 8 meV per atom above another structure of this formula, one built by analogy with a form of Fe₂WO₆, in space group Pbcn."]}, "run_times": {"this_property": ["HSE06 single point with band energies (72 atoms, 8 k-points, bands at 6 k-points): 5.0 min on 32 vCPUs (AMD EPYC).", "r²SCAN single point with independent-particle optics (72 atoms, 20 k-points, 10-point k-mesh for the optics, 541 bands, k·p interpolation between the k-points): 2.3 min on 16 vCPUs (AMD EPYC).", "r²SCAN single point with independent-particle optics (72 atoms, 20 k-points, 1 k-point for the optics, 147 empty bands): 97 s on 16 vCPUs (AMD EPYC).", "Together these used 3.7 vCPU-hours."]}}